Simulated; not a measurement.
{"series": "Wet etching by HF, with no further water molecules: Si(SiH₃)–SiH₃, with H or F on the centre", "what_changes": "the number of F groups on the centre", "about": "These values are gathered from the members' own records, and the series may have further members that aren't given here. A pair of members is compared in the methods that have both. The methods disagree on it if two put it in opposite orders, each by more than any stated margin, and it's otherwise too close to tell if one is within that margin. Signs are counted likewise. A percentage is null where the mean size is within the margin. Agreement between methods doesn't show that they're right.", "quantities": [{"quantity": "the free-energy barrier at 25 °C, in kJ/mol, as the largest rise from the separate reactants, their complex or an intermediate", "methods_and_checks": ["Each cluster is a free molecule, whose name gives the bond that breaks after a dash, or as atoms 1 and 2 of its SMILES, and one step's rate isn't a film's etch rate. The functionals' values are def2-TZVPD single points by PySCF 2.15.1, in SMD water unless another continuum is named, on B3LYP-D4's structures, which a learned potential proposed, and with B3LYP-D4's vibrations. Any CCSD(T) is Psi4 1.11's DLPNO, with MP2's correction to the basis limit and ωB97M-V's solvation. The separate reactants are the cluster alone, and the etchant with its waters, each at 1 mol/L but for water, which is pure. Every method's barrier is along the path whose top is the lowest found by ωB97M-V, though it may start from a minimum beside that path, and every method's highest free energy is on that same path, which needn't be the lowest by the other methods. These calculations missed their check against measurements. ωB97M-V's barriers are 13 kJ/mol (17%) off on average for molecules in water, and order 49 of 53 clearly different pairs rightly, but its differences are about as far off as the measured ones are large. Against films' etch rates it's 27 kJ/mol (30%) off for Si, Ge and their compounds, and 44 (54%) too low for metals' oxides. It orders only 24 of 35 clear pairs of films rightly, and wrongly makes nitride faster than silica in dilute HF, and Ge slower than Si in H₂O₂."], "members": [{"member": "SiH₂(SiH₃)–SiH₃", "note": "Direct.", "ωB97M-V": 187.7, "PBE0-D3(BJ)": 188.5, "r²SCAN-D4": 174.6, "LC-ωPBE-D3(BJ)": 191.7, "CCSD(T)": 202.4, "ωB97M-V in C-PCM": 191.1}, {"member": "Si(SiH₃)F₂–SiH₃", "note": "Direct.", "ωB97M-V": 164.1, "PBE0-D3(BJ)": 162.2, "r²SCAN-D4": 144.2, "LC-ωPBE-D3(BJ)": 167.7, "CCSD(T)": 180.0, "ωB97M-V in C-PCM": 166.2}], "agreement": {"margin": 4.0, "all methods": {"on_each_member's_sign": {"agree": 2, "disagree": 0}, "on_each_pair's_order": {"agree": 1, "disagree": 0}}, "PBE0-D3(BJ) against ωB97M-V": {"on_each_member's_sign": {"agree": 2, "disagree": 0}, "on_each_pair's_order": {"agree": 1, "disagree": 0}, "mean_difference": -0.55, "mean_absolute_difference_as_percent_of_the_mean_size": 0.8, "mean_absolute_difference_in_changes_between_members_as_percent_of_their_mean_size": 11.4}, "r²SCAN-D4 against ωB97M-V": {"on_each_member's_sign": {"agree": 2, "disagree": 0}, "on_each_pair's_order": {"agree": 1, "disagree": 0}, "mean_difference": -16.5, "mean_absolute_difference_as_percent_of_the_mean_size": 9.4, "mean_absolute_difference_in_changes_between_members_as_percent_of_their_mean_size": 28.8}, "LC-ωPBE-D3(BJ) against ωB97M-V": {"on_each_member's_sign": {"agree": 2, "disagree": 0}, "on_each_pair's_order": {"agree": 1, "disagree": 0}, "mean_difference": 3.8, "mean_absolute_difference_as_percent_of_the_mean_size": 2.2, "mean_absolute_difference_in_changes_between_members_as_percent_of_their_mean_size": 1.7}, "CCSD(T) against ωB97M-V": {"on_each_member's_sign": {"agree": 2, "disagree": 0}, "on_each_pair's_order": {"agree": 1, "disagree": 0}, "mean_difference": 15.3, "mean_absolute_difference_as_percent_of_the_mean_size": 8.7, "mean_absolute_difference_in_changes_between_members_as_percent_of_their_mean_size": 5.1}, "ωB97M-V in C-PCM against ωB97M-V": {"on_each_member's_sign": {"agree": 2, "disagree": 0}, "on_each_pair's_order": {"agree": 1, "disagree": 0}, "mean_difference": 2.75, "mean_absolute_difference_as_percent_of_the_mean_size": 1.6, "mean_absolute_difference_in_changes_between_members_as_percent_of_their_mean_size": 5.5}}}, {"quantity": "the path's highest free energy above the separate reactants at 25 °C, in kJ/mol", "methods_and_checks": ["Each cluster is a free molecule, whose name gives the bond that breaks after a dash, or as atoms 1 and 2 of its SMILES, and one step's rate isn't a film's etch rate. The functionals' values are def2-TZVPD single points by PySCF 2.15.1, in SMD water unless another continuum is named, on B3LYP-D4's structures, which a learned potential proposed, and with B3LYP-D4's vibrations. Any CCSD(T) is Psi4 1.11's DLPNO, with MP2's correction to the basis limit and ωB97M-V's solvation. The separate reactants are the cluster alone, and the etchant with its waters, each at 1 mol/L but for water, which is pure. Every method's barrier is along the path whose top is the lowest found by ωB97M-V, though it may start from a minimum beside that path, and every method's highest free energy is on that same path, which needn't be the lowest by the other methods. These calculations missed their check against measurements. ωB97M-V's barriers are 13 kJ/mol (17%) off on average for molecules in water, and order 49 of 53 clearly different pairs rightly, but its differences are about as far off as the measured ones are large. Against films' etch rates it's 27 kJ/mol (30%) off for Si, Ge and their compounds, and 44 (54%) too low for metals' oxides. It orders only 24 of 35 clear pairs of films rightly, and wrongly makes nitride faster than silica in dilute HF, and Ge slower than Si in H₂O₂."], "members": [{"member": "SiH₂(SiH₃)–SiH₃", "ωB97M-V": 187.7, "PBE0-D3(BJ)": 188.5, "r²SCAN-D4": 174.6, "LC-ωPBE-D3(BJ)": 191.7, "CCSD(T)": 202.4, "ωB97M-V in C-PCM": 191.1}, {"member": "Si(SiH₃)F₂–SiH₃", "ωB97M-V": 164.1, "PBE0-D3(BJ)": 162.2, "r²SCAN-D4": 144.2, "LC-ωPBE-D3(BJ)": 167.7, "CCSD(T)": 180.0, "ωB97M-V in C-PCM": 166.2}], "agreement": {"margin": 4.0, "all methods": {"on_each_member's_sign": {"agree": 2, "disagree": 0}, "on_each_pair's_order": {"agree": 1, "disagree": 0}}, "PBE0-D3(BJ) against ωB97M-V": {"on_each_member's_sign": {"agree": 2, "disagree": 0}, "on_each_pair's_order": {"agree": 1, "disagree": 0}, "mean_difference": -0.55, "mean_absolute_difference_as_percent_of_the_mean_size": 0.8, "mean_absolute_difference_in_changes_between_members_as_percent_of_their_mean_size": 11.4}, "r²SCAN-D4 against ωB97M-V": {"on_each_member's_sign": {"agree": 2, "disagree": 0}, "on_each_pair's_order": {"agree": 1, "disagree": 0}, "mean_difference": -16.5, "mean_absolute_difference_as_percent_of_the_mean_size": 9.4, "mean_absolute_difference_in_changes_between_members_as_percent_of_their_mean_size": 28.8}, "LC-ωPBE-D3(BJ) against ωB97M-V": {"on_each_member's_sign": {"agree": 2, "disagree": 0}, "on_each_pair's_order": {"agree": 1, "disagree": 0}, "mean_difference": 3.8, "mean_absolute_difference_as_percent_of_the_mean_size": 2.2, "mean_absolute_difference_in_changes_between_members_as_percent_of_their_mean_size": 1.7}, "CCSD(T) against ωB97M-V": {"on_each_member's_sign": {"agree": 2, "disagree": 0}, "on_each_pair's_order": {"agree": 1, "disagree": 0}, "mean_difference": 15.3, "mean_absolute_difference_as_percent_of_the_mean_size": 8.7, "mean_absolute_difference_in_changes_between_members_as_percent_of_their_mean_size": 5.1}, "ωB97M-V in C-PCM against ωB97M-V": {"on_each_member's_sign": {"agree": 2, "disagree": 0}, "on_each_pair's_order": {"agree": 1, "disagree": 0}, "mean_difference": 2.75, "mean_absolute_difference_as_percent_of_the_mean_size": 1.6, "mean_absolute_difference_in_changes_between_members_as_percent_of_their_mean_size": 5.5}}}, {"quantity": "the free energy of the whole reaction with the neutral reagent, between separate molecules with no explicit water at 25 °C, in kJ/mol", "methods_and_checks": ["Each cluster is a free molecule, whose name gives the bond that breaks after a dash, or as atoms 1 and 2 of its SMILES, and one step's rate isn't a film's etch rate. The functionals' values are def2-TZVPD single points by PySCF 2.15.1, in SMD water unless another continuum is named, on B3LYP-D4's structures, which a learned potential proposed, and with B3LYP-D4's vibrations. Any CCSD(T) is Psi4 1.11's DLPNO, with MP2's correction to the basis limit and ωB97M-V's solvation. The separate reactants are the cluster alone, and the etchant with its waters, each at 1 mol/L but for water, which is pure.", "Against eight measured equilibria, ωB97M-V's net reactions are 28 kJ/mol (109%) too favourable for the four in which HF replaces a borate's OH, and 6 (47%) off on average for the rest.", "Against the NBS tables (Wagman et al., J. Phys. Chem. Ref. Data 11, Suppl. 2, 1982), ωB97M-V in SMD hydrates a lone HF 14 kJ/mol (43%) too weakly, and a water 4 kJ/mol (16%) too strongly, which by itself makes the side with HF too high."], "members": [{"member": "SiH₂(SiH₃)–SiH₃", "ωB97M-V": -104.9, "PBE0-D3(BJ)": -81.4, "r²SCAN-D4": -97.3, "LC-ωPBE-D3(BJ)": -89.7, "CCSD(T)": -98.3, "ωB97M-V in C-PCM": -106.2}, {"member": "Si(SiH₃)F₂–SiH₃", "ωB97M-V": -158.3, "PBE0-D3(BJ)": -135.7, "r²SCAN-D4": -154.2, "LC-ωPBE-D3(BJ)": -142.3, "CCSD(T)": -155.2, "ωB97M-V in C-PCM": -159.9}], "agreement": {"margin": 4.0, "all methods": {"on_each_member's_sign": {"agree": 2, "disagree": 0}, "on_each_pair's_order": {"agree": 1, "disagree": 0}}, "PBE0-D3(BJ) against ωB97M-V": {"on_each_member's_sign": {"agree": 2, "disagree": 0}, "on_each_pair's_order": {"agree": 1, "disagree": 0}, "mean_difference": 23.1, "mean_absolute_difference_as_percent_of_the_mean_size": 17.5, "mean_absolute_difference_in_changes_between_members_as_percent_of_their_mean_size": 1.7}, "r²SCAN-D4 against ωB97M-V": {"on_each_member's_sign": {"agree": 2, "disagree": 0}, "on_each_pair's_order": {"agree": 1, "disagree": 0}, "mean_difference": 5.85, "mean_absolute_difference_as_percent_of_the_mean_size": 4.4, "mean_absolute_difference_in_changes_between_members_as_percent_of_their_mean_size": 6.6}, "LC-ωPBE-D3(BJ) against ωB97M-V": {"on_each_member's_sign": {"agree": 2, "disagree": 0}, "on_each_pair's_order": {"agree": 1, "disagree": 0}, "mean_difference": 15.6, "mean_absolute_difference_as_percent_of_the_mean_size": 11.9, "mean_absolute_difference_in_changes_between_members_as_percent_of_their_mean_size": 1.5}, "CCSD(T) against ωB97M-V": {"on_each_member's_sign": {"agree": 2, "disagree": 0}, "on_each_pair's_order": {"agree": 1, "disagree": 0}, "mean_difference": 4.85, "mean_absolute_difference_as_percent_of_the_mean_size": 3.7, "mean_absolute_difference_in_changes_between_members_as_percent_of_their_mean_size": 6.6}, "ωB97M-V in C-PCM against ωB97M-V": {"on_each_member's_sign": {"agree": 2, "disagree": 0}, "on_each_pair's_order": {"agree": 1, "disagree": 0}, "mean_difference": -1.45, "mean_absolute_difference_as_percent_of_the_mean_size": 1.1, "mean_absolute_difference_in_changes_between_members_as_percent_of_their_mean_size": 0.6}}}]}